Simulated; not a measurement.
{"formula": "Sr9Cu2Zn4O14", "space_group": "C2/m", "property": "point defect", "of": {"defect": "Sr vacancy", "site": ["Sr", "4i", 0.1934, 0, 0.0703]}, "method": {"name": "HSE06 supercell at one k-point, with the atoms held where r²SCAN left them after a search in PBEsol, and corrected for its size", "program": "VASP 6.6.1, with our DFT code for the band gap and the permittivities, and pydefect 0.10.1 for the correction", "known_error": "This sort of defect wasn't checked systematically, but donors' levels deeper than 0.1 eV were 0.3 eV from measured ones on average, and anion vacancies' 0.5 eV; it binds localised holes less deeply than our study in r²SCAN, by up to 2 eV in the widest gaps."}, "notes": ["At a charge of 0 or above, the vacancy's holes can bond the anions around it in many ways. So further starting structures brought those anions together, or moved one towards the empty site. The most promising new structures, if any, were also relaxed in r²SCAN, and count where it finds them clearly lower. A still lower one isn't ruled out.", "The remaining notes are on the crystal's structure and ground state.", "r²SCAN binds monovalent Cu in oxides too weakly against divalent Cu and the metal, by about 0.1 eV for each Cu atom in our test against measurement. So it makes Cu₂O unstable against CuO and Cu, though the real one is stable.", "r²SCAN puts Cu's and Ag's filled d levels too high, so such a compound's gap is typically 0.8 to 1.5 eV too narrow, and can close."], "caution": "Some of these results are doubtful; see the notes after them.", "structure": {"cell": {"a": 22.109, "b": 3.614, "c": 11.298, "beta": 98.62}, "sites": [["Sr", "2a", 0, 0, 0], ["Sr", "4i", 0.0096, 0, 0.3087], ["Sr", "4i", 0.1866, 0, 0.3977], ["Sr", "4i", 0.1862, 0, 0.7251], ["Sr", "4i", 0.1934, 0, 0.0703], ["Cu", "4i", 0.3933, 0, 0.1238], ["Zn", "4i", 0.3899, 0, 0.7972], ["Zn", "4i", 0.3975, 0, 0.4616], ["O", "4i", 0.0811, 0, 0.5906], ["O", "4i", 0.0936, 0, 0.1437], ["O", "4i", 0.2974, 0, 0.7689], ["O", "4i", 0.3033, 0, 0.4297], ["O", "4i", 0.3095, 0, 0.0986], ["O", "4i", 0.4114, 0, 0.6355], ["O", "4i", 0.4748, 0, 0.1497]], "relaxed_in": "r²SCAN", "starting_structure": "a measured one from the Crystallography Open Database"}, "values": {"host_band_gap_eV": 3.63, "stable_charges": [0, -1, -2], "further_charges_may_be_stable": true, "transition_levels": [{"charges": "0/-1", "above_valence_band_eV": null, "below_conduction_band_eV": null}, {"charges": "-1/-2", "above_valence_band_eV": 1.06, "below_conduction_band_eV": 2.57}]}, "ground_state": {"method": "r²SCAN", "program": "our DFT code", "energy_above_hull_meV_per_atom": 2, "magnetic_order": "none"}, "notes_on_the_results": {"notes": ["Charges from +2 to −2 were calculated, in a supercell of 87 atoms whose images lie 10.8 Å apart. There, at one mean-value k-point, away from Γ, VASP relaxed 31 defect structures with PBEsol, and then, with r²SCAN, the best at each charge that the defect held. A relaxation stops, often at its first step in the second functional, once it is predicted to gain under 4 meV more in the first or 8 meV in the second, and that gain is counted. One that runs out of steps may have up to 50 meV left. The size correction (after Kumagai and Oba) uses a static permittivity of 12.0 to 13.2 by axis. Of three sites it is on the one that is lowest at a charge of −2, by 0.30 and 0.33 eV in PBEsol. Its other charges were started only there, and on another site its levels may differ. Of the five sites that Sr has, only three were calculated.", "VASP then ran HSE06 on two of the defect's structures and on the perfect cell, with the atoms held. Those are the states that were stable in r²SCAN or might become so, and the hybrid hasn't tested any other charge. The valence-band top is the perfect cell's highest level, moved by r²SCAN's step from its k-point to the true top, and the gap of 3.6 eV is HSE06's by our DFT code.", "As the Fermi level rises through the gap, the defect's charge goes from 0 to −1, then −2. (0/−1) isn't settled: at a charge of 0, a further hole may well be held like the one before it, but this method can't show by how much. (−1/−2) lies 1.06 eV above the valence-band top and 2.57 eV below the conduction-band bottom. It isn't known whether the defect can turn positive.", "Counting from the valence-band top, the study from r²SCAN's energies, in the same gap, has (0/−1) not settled; (−1/−2) at 1.41 eV. That study's energy at a charge of −1 isn't plain r²SCAN's, whose self-interaction tends to spread a carrier. The trapped hole's energy is taken from its orbital, as calculated in the same structure without that carrier.", "At a charge of −2, its 6 nearest O (at first 2.47 to 2.62 Å away) move about 0.2 Å outwards. At a charge of −1, with one unpaired electron and 76% of the atoms' spin on one Cu and one O, its 6 nearest O (at first 2.47 to 2.62 Å away) move about 0.2 Å outwards.", "With self-interaction taken out, the study in r²SCAN traps a hole 1.41 eV from the valence-band top, at a charge of −1. Methods can differ by half an eV or more on such a carrier, even on one structure.", "HSE06 often makes so wide a gap too narrow, by a few tenths of an eV or, in the widest, by over 2 eV, so levels may lie further from one edge or both than is given, and one just inside the true gap may be missed."]}, "run_times": {"this_property": ["Our DFT code, r²SCAN single point (29 atoms, 40 k-points): 28 s on 4 vCPUs (AMD EPYC).", "Our DFT code, HSE06 single point with band energies (29 atoms, 40 k-points, bands at 2 k-points): 4.3 min on 32 vCPUs (AMD EPYC).", "Our DFT code, r²SCAN single point with band energies (29 atoms, 60 k-points, bands at 4 k-points): 11 s on 16 vCPUs (AMD EPYC).", "Our DFT code, r²SCAN DFPT Γ-point phonons, permittivity and Born charges with their ground state (29 atoms, 40 k-points, further k-points of its own for the field's response): 3.1 min on 16 vCPUs (AMD EPYC).", "pydefect, finite-size charge corrections, 35 runs: 2 to 8 s each on 4 vCPUs, summing to 1.7 min.", "Its runs, timed or not, include those on the perfect crystal, and the semilocal search for the defect's structures."]}}